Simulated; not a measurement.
{"formula": "Nb2CoSi2", "space_group": "Immm", "property": "optical response and colour of a metal", "method": {"name": "r²SCAN", "program": "dft", "known_error": "In our tests on 21 metals, its reflectance near 633 nm missed the measured one by 4 percentage points in the median, but by 19 to 28 in copper, TiN and AuAl₂, and in an earlier test by 38 in VN."}, "notes": ["The spectrum is that of independent particles, without local fields or spin–orbit coupling. The free electrons' damping isn't calculated, but taken as 0.1 eV. The transitions between bands are smeared by 0.1 eV, and their lifetimes, which would smooth peaks and dips, are left out.", "A reflectance is a flat surface's at normal incidence, and the colour is that of its mirror reflection in daylight. They and ε are means over polarisations. The film is free-standing and has that mean ε, and the sunlight is AM1.5G. The sphere is far smaller than the wavelength, and a value for a range is a mean over photon energy.", "These are the figures of the magnetic order that is given, and can change much with that order. The plasma energy and colour can be far off if the moments are false.", "The lowest plasmon is taken as the first energy at which ε₁ rises through zero with an ε₂ under 2, or under 5 if that zero is sharp. The strongest peak of energy loss can lie far higher. Over 8 eV ε₁ often grazes zero, so the plasmon can be many eV wide, and another zero could have counted. Its energy hasn't been tested against measurement."], "caution": "The crystal's structure or ground state is in some doubt; see the notes after the results.", "structure": {"cell": {"a": 3.596, "b": 5.021, "c": 7.777}, "sites": [["Nb", "4i", 0, 0, 0.2983], ["Co", "2b", 0, 0.5, 0.5], ["Si", "4g", 0, 0.2631, 0]], "relaxed_in": "r²SCAN", "starting_structure": "a guess, made by putting other elements into another crystal's structure, and relaxing or resizing it with learned potentials"}, "values": {"unscreened_plasma_energy_of_free_electrons_eV": 3.54, "least_unscreened_plasma_energy_over_polarisations_eV": 2.96, "polarisation_of_plasmon_and_onset": "along b", "lowest_plasmon_eV": 21.06, "interband_onset_eV": null, "reflectance_percent": {"450 nm": 47, "550 nm": 51, "633 nm": 53, "650 nm": 53}, "permittivity_at_633_nm": {"ε1": 4.9, "ε2": 23}, "interband_ε2": {"0.5 eV": 46, "0.75 eV": 36, "1 eV": 28, "1.25 eV": 24, "1.5 eV": 25, "2 eV": 22, "3 eV": 16, "5 eV": 9.9}, "colour_CIELAB": {"L*": 77, "a*": 0, "b*": 4, "C*": 4}, "sunlight_absorbed_by_an_opaque_piece_percent": 46, "daylight_through_a_10_nm_film_percent": 22, "width_of_hyperbolic_range_eV": 0.0, "absorption_of_a_small_sphere_in_water_um2_per_um3": {"400 to 700 nm": 13, "700 to 1350 nm": 4.7}, "mean_interband_ε2_from_800_to_2500_nm": 31}, "ground_state": {"method": "r²SCAN", "program": "dft", "energy_above_hull_meV_per_atom": 0, "magnetic_order": "ferromagnetic", "kind_of_order_is_decided_in_this_method": false}, "notes_on_the_results": {"notes": ["The free electrons' plasma energy is 3.54 eV (3.6 along a, 4.0 along b and 3.0 along c). The plasmon is given for light polarised along b, where the crystal conducts best. That polarisation's ε₁ first rises through zero at 0.80 eV, but with an ε₂ of 34 that is too damped to count as a plasmon. The lowest zero that is sharp, or has little loss, is the plasmon at 21.06 eV.", "For light polarised along b, the ε₂ of the transitions between bands is already over 1 at 0.3 eV, the lowest energy that is looked at, so no onset is given. A clear window, in which it stays under 1 just above the plasmon, is looked for only where the plasmon lies under 5 eV.", "At 633 nm, depending on the polarisation, it reflects 50% along a, 56% along b and 52% along c, a contrast of 7 points by the unrounded values.", "The absorption of a small sphere of it in water has no strong, clear peak between 0.5 and 5 eV, but rises to 46 μm² per μm³ by 5 eV. The sphere's plasmon needs ε₁ near −3.5 and a small ε₂.", "From 3.98 eV to 6.20 eV, ε₁ is negative for one polarisation and positive for another, and that is the widest of several such stretches. But to count as hyperbolic it has to be larger in size than ε₂ in both, and no such range is 0.05 eV wide. Within that stretch it comes nearest at 4.40 eV, where ε is −2.6 + 12i along a, −0.64 + 13i along b and 2.6 + 11i along c.", "The remaining notes are on the crystal's structure and ground state.", "The magnetic order is undecided, since the lowest states are too close to rank with confidence. DFT often gives a metal weak moments that the real one lacks, so this one's may not be real."]}, "run_times": {"this_property": ["r²SCAN single point with independent-particle optics (5 atoms, 1,920 k-points, 38 empty bands, spin-polarised): 14 min on 16 vCPUs (AMD EPYC)."]}}